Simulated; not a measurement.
{"formula": "Cs8I3Br4", "space_group": "C2/m", "property": "relaxed structure and formation energy", "method": {"name": "r²SCAN+rVV10", "program": "dft"}, "notes": ["A learned potential took the relaxation's first steps, and DFT finished it. No distortion of lower symmetry was looked for, except any that an order of spins or orbitals brings, so the crystal may be unstable against one.", "The values with spin–orbit coupling rest on a further run, with no atom moved and the spins started along c. All the others leave it out.", "A label such as Cs1 counts that element's sites, in the structure's order.", "The formation energy is relative to bcc Cs, solid I₂ and solid Br₂.", "Our list of phases has no other structure of this formula, so none was compared.", "Its gap is called direct or indirect in the zone of the magnetic cell, which is twice as large as the crystal's primitive cell and folds its bands.", "r²SCAN+rVV10 can choose the wrong magnetic order, or give one to a crystal that really has none."], "structure": {"cell": {"a": 14.897, "b": 14.902, "c": 10.546, "beta": 135}, "sites": [["Cs", "4g", 0, 0.2561, 0], ["Cs", "4h", 0, 0.2534, 0.5], ["Cs", "4i", 0.2586, 0, 0.5115], ["Cs", "4i", 0.2606, 0, 0.0086], ["I", "2a", 0, 0, 0], ["I", "4e", 0.25, 0.25, 0], ["Br", "2b", 0, 0.5, 0], ["Br", "2d", 0, 0.5, 0.5], ["Br", "4f", 0.25, 0.25, 0.5]], "relaxed_in": "r²SCAN+rVV10", "before_relaxation": {"source": "a calculated one from the Alexandria database", "space_group": "C2/m", "cell": {"a": 15.227, "b": 15.242, "c": 10.757, "beta": 134.9}, "sites": [["Cs", "4g", 0, 0.2555, 0], ["Cs", "4h", 0, 0.2557, 0.5], ["Cs", "4i", 0.2589, 0, 0.5102], ["Cs", "4i", 0.2608, 0, 0.0102], ["I", "2a", 0, 0, 0], ["I", "4e", 0.25, 0.25, 0], ["Br", "2b", 0, 0.5, 0], ["Br", "2d", 0, 0.5, 0.5], ["Br", "4f", 0.25, 0.25, 0.5]]}}, "values": {"formation_energy_eV_per_atom": -1.757, "energy_above_hull_meV_per_atom": 63, "cohesive_energy_eV_per_atom": 2.86, "band_gap_eV": 0.48, "gap_is_direct": false, "least_direct_gap_eV": 0.67, "density_g_per_cm3": 3.54, "volume_Å3_per_atom": 55.18, "magnetic_order": "antiferromagnetic", "kind_of_order_is_decided_in_this_method": true, "net_moment_μB_per_formula_unit": 0.0, "formation_energy_with_spin_orbit_eV_per_atom": -1.751, "band_gap_with_spin_orbit_eV": 0.48, "dimensions_of_bonding": 3, "is_polar": false, "nearest_neighbours_Å": {"Cs–Br": 3.63, "Cs–I": 3.73}, "neighbours": {"Cs1": "3 Br (1 at 3.63 and 2 at 3.73 Å) and 3 I (2 at 3.73 and 1 at 3.82 Å) [CsBr₃I₃ octahedron]", "Cs2": "3 Br (1 at 3.67 and 2 at 3.72 Å) and 2 I at 3.73 Å [CsBr₃I₂ square pyramid]", "Cs3": "4 Br (1 at 3.64, 1 at 3.68 and 2 at 3.73 Å) and 1 I at 3.81 Å [CsBr₄I square pyramid]", "Cs4": "2 Br at 3.63 and 3.67 Å and 3 I (2 at 3.73 and 1 at 3.82 Å) [CsBr₂I₃ square pyramid]", "I1": "6 Cs (2 at 3.81 and 4 at 3.82 Å)", "I2": "6 Cs at 3.73 Å", "Br1": "6 Cs (4 at 3.63 and 2 at 3.64 Å)", "Br2": "6 Cs (4 at 3.67 and 2 at 3.68 Å)", "Br3": "6 Cs (2 at 3.72 and 4 at 3.73 Å)"}, "lowest_mixture_of_other_formulas": [{"formula": "CsBr", "space_group": "Pm-3m", "share_of_atoms": 0.533, "formation_energy_eV_per_atom": -2.06, "structure_is_from": "the Materials Project"}, {"formula": "CsI", "space_group": "Pm-3m", "share_of_atoms": 0.4, "formation_energy_eV_per_atom": -1.802, "structure_is_from": "the Materials Project"}, {"formula": "Cs", "share_of_atoms": 0.067}], "energy_above_that_mixture_meV_per_atom": 63}, "notes_on_the_results": {"notes": ["The hull is built from a list of measured and predicted phases of these elements, in the same method. Most of those were relaxed by a learned potential and then loosely by DFT, which in a few left the potential's cell as it was. Unlike the crystal, the competing phases and elements weren't searched for opposed orders of spins that no one atom holds, which could lower some of them.", "Each spin is spread over several atoms or lies between them. The spin density's absolute value adds up to 0.95 μB per formula unit, and the moments within atomic spheres, without their signs, to 0.10. The state that counts as parallel spins has a net moment of 1.00 μB per formula unit."], "on_the_method": {"known_error": "On compounds with a large volume per atom in our tests, it missed measured formation enthalpies by 0.06 eV per atom and volumes by 1.7% on average. Its competing phases and elements may have used any of our builds. Put on one zero, their energies agreed within 0.13 meV per atom in nine of ten, but about one magnetic run in fifty ended in another state."}}, "run_times": {"relaxation_and_ground_state": ["The learned potential PET-MAD, first guess at the structure, which DFT may not use (15 atoms): 12 s on 4 vCPUs (Intel Xeon).", "r²SCAN+rVV10 single point, 12 runs (spin-polarised): from 4 s to 19 s (both of those: 15 atoms, 16 k-points, light settings) on 16 vCPUs, summing to 2.1 min.", "r²SCAN+rVV10 single point (15 atoms, 16 k-points, light settings): 6 s on 4 vCPUs (AMD EPYC).", "r²SCAN+rVV10 relaxation, 6 runs (15 atoms): from 12 s (48 k-points, 4 steps) to 54 s (5×5×5 k-mesh, 4 steps) on 16 vCPUs, summing to 2.5 min.", "r²SCAN+rVV10 single point, 18 runs (spin-polarised): from 16 s (15 atoms, 8 k-points, light settings) to 3.8 min (30 atoms, 30 k-points) on 4 vCPUs (Intel Xeon), summing to 14 min.", "r²SCAN+rVV10 single point, 6 runs (30 atoms, spin-polarised): from 61 s to 1.8 min (both of those: 24 k-points) on 16 vCPUs (Intel Xeon), summing to 8.2 min.", "r²SCAN+rVV10 relaxation (30 atoms, 30 k-points, spin-polarised, 2 steps): 74 s on 16 vCPUs (Intel Xeon).", "r²SCAN+rVV10 single point with band energies, 2 runs (30 atoms, 30 k-points, spin-polarised): 6.7 min (bands at 64 k-points) and 17 min (bands at 54 k-points) on 16 vCPUs (Intel Xeon).", "r²SCAN+rVV10 single point with band energies (30 atoms, 8 k-points, bands at 8 k-points, spin-polarised): 2.4 min on 4 vCPUs (Intel Xeon).", "r²SCAN+rVV10+SOC single point with band energies (30 atoms, 8 k-points, bands at 8 k-points): 15 min on 16 vCPUs (Intel Xeon).", "Together these used 15 vCPU-hours."]}}